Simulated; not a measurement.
{"formula": "Na2UO2(BO3)", "space_group": "Cmcm", "property": "electric field gradients and quadrupole couplings", "method": {"name": "r²SCAN+U (U = 1 eV on uranium)", "program": "dft", "known_error": "In our tests on 74 crystals, none a known magnet or with a U, 83 quadrupole couplings lay typically 10% from the measured ones, but small ones can be far off, and in four salts with nearly degenerate d orbitals Fe's Mössbauer splittings were mostly 1.6 to 3 times too large."}, "notes": ["The gradients are for atoms at rest. Vzz is the tensor's principal value of largest size. A coupling is the size of eQVzz/h, for the isotope's tabulated quadrupole moment Q (Stone, IAEA, INDC(NDS)-0833, 2021). A site's number counts its element's sites in the structure's order.", "Spin–orbit coupling is left out, which can move the gradients at and beside U. In our tests it moved some heavy elements' by next to nothing, and Bi's in Bi₂Se₃ by over half.", "The gradients are those of the magnetic state, whose order, uneven filling of the orbitals or slight distortion can give a site a gradient or an asymmetry that the structure's symmetry forbids. Where it makes a site's atoms differ, the largest is given. An NQR line leaves out the hyperfine field of that order, which would split it.", "The remaining notes are on the crystal's structure and ground state.", "The ground state's moments on uranium are the spins alone, without the orbital moments that spin–orbit coupling brings. The real moments on uranium, and their order, may be quite different, or they may vanish.", "In our tests on UO₂, CeO₂ and CeF₃, the gap in r²SCAN+U was about 1 to 3 eV too narrow (against the measured gaps in Chen and Kaltsoyannis, J. Phys. Chem. C 126, 11426, 2022; Lukens et al., Chemical Science, 2023; and Itoh et al., Journal of Luminescence, 2009).", "With spin–orbit coupling a gap in r²SCAN+U is usually too narrow, so it needn't be nearer the real one than the gap without.", "r²SCAN+U can choose the wrong magnetic order, or give one to a crystal that really has none."], "caution": "Some of these results are doubtful; see the notes after them.", "values": {"sites": {"Na": {"Vzz_1e21_V_per_m2": -1.17, "asymmetry": 0.95, "isotope": "23Na", "quadrupole_coupling_size_MHz": 2.93, "highest_NQR_line_MHz": 1.67}, "U": {"Vzz_1e21_V_per_m2": null}, "B": {"Vzz_1e21_V_per_m2": 2.51, "asymmetry": 0.06, "Vzz_axis": "along a", "isotope": "11B", "quadrupole_coupling_size_MHz": 2.47, "highest_NQR_line_MHz": 1.23}, "O1": {"Vzz_1e21_V_per_m2": 5.63, "asymmetry": 0.73, "isotope": "17O", "quadrupole_coupling_size_MHz": 3.48, "highest_NQR_line_MHz": 0.965}, "O2": {"Vzz_1e21_V_per_m2": 5.04, "asymmetry": 0.33, "isotope": "17O", "quadrupole_coupling_size_MHz": 3.12, "highest_NQR_line_MHz": 0.918}, "O3": {"Vzz_1e21_V_per_m2": 0.7, "asymmetry": 0.3, "isotope": "17O", "quadrupole_coupling_size_MHz": 0.435, "highest_NQR_line_MHz": 0.128}}}, "structure": {"cell": {"a": 9.941, "b": 6.626, "c": 6.972}, "sites": [["Na", "8e", 0.1873, 0, 0], ["U", "4c", 0, 0.356, 0.25], ["B", "4c", 0, 0.802, 0.25], ["O", "4c", 0, 0.0074, 0.25], ["O", "8f", 0, 0.3075, 0.5826], ["O", "8g", 0.1924, 0.3424, 0.25]], "relaxed_in": "r²SCAN+U (U = 1 eV on uranium)", "starting_structure": "a calculated one from the Open Quantum Materials Database"}, "ground_state": {"method": "r²SCAN+U", "program": "dft", "energy_above_hull_meV_per_atom": 0, "magnetic_order": "antiferromagnetic"}, "notes_on_the_results": {"notes": ["In 10²¹ V/m², Vzz comes out as +17.4 (asymmetry 0.84) at U. That isn't given as a value, since the f shell may be partly filled, and this calculation can't be relied on for which of its orbitals are filled.", "By Löwdin's projections, B's p orbital along the axis of Vzz holds 0.57 electrons, and the two across it 0.65 each on average. These counts move charge from anions to cations, so they compare only between sites with like neighbours, and to about 0.03 electron. In our tests an imbalance of under 0.2 electron followed the gradient poorly.", "Where the asymmetry is near 1, Vzz's sign and axis say little.", "The remaining notes are on the crystal's structure and ground state.", "The electrons with a U may settle in several states, and this is the lowest that a search found in this cell."]}, "run_times": {"this_property": ["r²SCAN+U single point with electric field gradients (18 atoms, 180 k-points, spin-polarised): 32 s on 16 vCPUs (AMD EPYC).", "r²SCAN+U single point (18 atoms, 180 k-points, spin-polarised): 37 s on 16 vCPUs (AMD EPYC).", "Together these used 18 vCPU-minutes."]}}